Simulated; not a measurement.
{"formula": "K2PdTe2", "space_group": "Immm", "property": "refractive index and optical absorption", "method": {"name": "r²SCAN+rVV10 by independent particles, moved to HSE06's gap, without excitons, local fields, phonons or spin–orbit coupling", "program": "dft", "known_error": "In our tests on 54 crystals with direct gaps over 1.2 eV, it missed the refractive index measured below the gap by 3% on average, while Abbe numbers were about a quarter too high, and absorption near the edge was often only half the measured."}, "notes": ["If p, d or f levels of Te form a band edge, spin–orbit coupling mixes them, which can brighten a weak or forbidden transition, though not one that parity forbids, and can shrink the spread between polarisations.", "The onsets share the error of HSE06's gap. In our tests on nine compounds of Pd, Pt or Ir without moments, none an oxide, fluoride or chloride, HSE06 missed the measured gap by 0.3 eV on average, either way.", "Coordinates of k are in the reciprocal axes of the conventional cell.", "The remaining notes are on the crystal's structure and ground state.", "Without spin–orbit coupling, a narrow gap in r²SCAN+rVV10 of a compound of Sb, Te, Hg or Tl can be too wide as well as too narrow.", "With spin–orbit coupling a gap in r²SCAN+rVV10 is usually too narrow, so it needn't be nearer the real one than the gap without."], "caution": "Some of these results are doubtful; see the notes after them.", "values": {"refractive_index_at_long_wavelengths": 2.65, "electronic_permittivity": 7.04, "refractive_index_at_589_nm": 3.72, "refractive_index_at_589_nm_by_polarisation": {"along a": 4.87, "along b": 3.6, "along c": 2.18}, "birefringence_at_long_wavelengths": 1.026, "birefringence_at_589_nm": 2.69, "abbe_number": null, "onset_of_direct_absorption_at_1_per_μm_eV": 2.18, "onset_above_band_gap_eV": 1.28, "onset_of_direct_absorption_at_10_per_μm_eV": 2.24, "direct_absorption_at_589_nm_per_μm": 0.73, "efficiency_of_an_ideal_solar_cell_0.5_μm_thick_by_direct_absorption_percent": 6.7}, "structure": {"cell": {"a": 3.995, "b": 7.862, "c": 10.16}, "sites": [["K", "4i", 0, 0, 0.2986], ["Pd", "2b", 0, 0.5, 0.5], ["Te", "4g", 0, 0.2231, 0]], "relaxed_in": "r²SCAN+rVV10", "starting_structure": "a calculated one from the Materials Project"}, "ground_state": {"method": "r²SCAN+rVV10", "program": "dft", "energy_above_hull_meV_per_atom": 0, "magnetic_order": "none"}, "notes_on_the_results": {"notes": ["Every transition is moved up by 0.61 eV, which makes the least direct gap 1.93 eV, as in HSE06. The band gap in HSE06 is 0.90 eV, and without phonons nothing is absorbed between the two.", "The transition across r²SCAN+rVV10's least direct gap, at a point near k = (0.26, 0.52, 0), is weak: its Kane energy 2|p|²/m is 0.01 eV, as a mean over polarisations (0.00 along a, 0.00 along b and 0.04 along c). The first transition at that point whose mean Kane energy is 1 eV or more lies 0.40 eV higher.", "Some polarisation reaches 1 per μm at 2.12 eV, and at 2.29 eV all of them do, a spread of 0.17 eV. By axis, it is first reached at 2.12 eV along a, 2.17 eV along b and 2.29 eV along c.", "Up to 9 eV, the mean ε₂, smoothed by 0.1 eV, has peaks of 14 at 2.4 eV and 6.6 at 5.9 eV.", "Light of 589 nm lies above the direct gap, so the index there is the real part of a complex one, which we haven't tested and which can change fast with the wavelength. The mean index doesn't rise from 656 nm to 486, where it is 3.25 and 2.56, so it has no Abbe number.", "Sunlight (AM1.5G) offers 52.1 mA/cm² above the band gap of 0.90 eV, of which a film 500 nm thick on a mirror, with no reflection at its front, absorbs 12.5 by direct transitions. With only the radiative loss of a perfect absorber with that gap, a film's efficiency would be 6.7%. With so indirect a gap a real film also absorbs with a phonon's help, as silicon does, and could be far more efficient.", "Spin–orbit coupling, which is left out, narrows the least direct gap by 0.08 eV, and may move the onsets by as much.", "The remaining notes are on the crystal's structure and ground state.", "Learned potentials relaxed some other structures of this formula and put them higher, and DFT didn't calculate them, so one may still be lower."]}, "run_times": {"this_property": ["HSE06 single point with band energies (5 atoms, 135 k-points, bands at 8 k-points): 19 s on 16 vCPUs (Intel Xeon).", "HSE06 single point (5 atoms, 135 k-points): 7 s on 16 vCPUs (AMD EPYC).", "r²SCAN+rVV10 single point with independent-particle optics (5 atoms, 288 k-points, 144-point k-mesh for the optics, 68 bands, k·p interpolation between the k-points): 51 s on 4 vCPUs (Intel Xeon).", "r²SCAN+rVV10 single point with independent-particle optics (5 atoms, 288 k-points, 1 k-point for the optics, 14 empty bands): 27 s on 4 vCPUs (Intel Xeon).", "Together these used 12 vCPU-minutes."]}}